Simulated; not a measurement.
{"formula": "LiAgMgBr4", "space_group": "Imma", "property": "band gap", "method": {"name": "HSE06, without phonons or spin–orbit coupling, but for the values that name the coupling", "program": "dft"}, "values": {"band_gap_eV": 4.13, "gap_type": "direct", "valence_top_at": "Γ", "conduction_bottom_at": "Γ", "least_direct_gap_eV": 4.13, "band_gap_with_spin_orbit_eV": 4.07}, "structure": {"cell": {"a": 7.841, "b": 8.046, "c": 11.356}, "sites": [["Li", "4c", 0.25, 0.25, 0.25], ["Ag", "4e", 0, 0.25, 0.6462], ["Mg", "4a", 0, 0, 0], ["Br", "8h", 0, 0.0252, 0.2312], ["Br", "8i", 0.2324, 0.25, 0.0036]], "relaxed_in": "r²SCAN+rVV10", "starting_structure": "a calculated one from the Alexandria database"}, "ground_state": {"method": "r²SCAN+rVV10", "program": "dft", "energy_above_hull_meV_per_atom": 29, "band_gap_eV": 3.37, "magnetic_order": "none"}, "notes_on_the_results": {"notes": ["The gap with spin–orbit coupling is HSE06's, less the 0.06 eV that the coupling takes from the gap in r²SCAN on this structure."], "on_the_method": {"known_error": "In our tests on ten ionic halides to which it gave 4 to 6 eV, HSE06 was 1.1 to 2.6 eV narrower than the measured band gap."}}, "run_times": {"this_property": ["HSE06 single point with band energies (14 atoms, 16 k-points, bands at 4 k-points): 23 s on 16 vCPUs (Intel Xeon).", "r²SCAN single point, 2 runs (14 atoms): 7 s (3×3×3 k-mesh) and 16 s (5×5×5 k-mesh) on 4 vCPUs (Intel Xeon).", "r²SCAN single point with band energies (14 atoms, 3×3×3 k-mesh, bands at 45 k-points): 5 s on 16 vCPUs (AMD EPYC).", "r²SCAN single point with band energies, 3 runs (14 atoms, 3×3×3 k-mesh): from 10 s (bands at 11 k-points) to 11 s (bands at 10 k-points) on 4 vCPUs (Intel Xeon), summing to 32 s.", "r²SCAN+SOC single point with band energies (14 atoms, 3×3×3 k-mesh, with a search for the band edges over many further k-points): 10 s on 16 vCPUs (Intel Xeon).", "Together these used 14 vCPU-minutes.", "Of these, the runs added for a study of the band edges with spin–orbit coupling (methods run: r²SCAN, r²SCAN+SOC) used 7.7 vCPU-minutes.", "A calculation may also rest on runs that weren't added for it."]}}